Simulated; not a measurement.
{"formula": "In2O3", "space_group": "Pbcn", "property": "a calculation that gave no result", "of": {"calculation": "a search for hops corrected by DFT", "settings": {"ion": "In", "by": "vacancy", "directions": 3}}, "method": {"name": "a search for hops corrected by DFT, for the crystal as relaxed in r²SCAN", "program": "UPET 0.3.1, and the DFT code"}, "notes": ["The remaining notes are on the crystal's structure and ground state.", "The gap of an oxide of Zn, Cd, In or tetravalent Sn in r²SCAN is often half the real one."], "caution": "The crystal's structure or ground state is in some doubt; see the notes after the results.", "structure": {"cell": {"a": 7.974, "b": 5.516, "c": 5.611}, "sites": [["In", "8d", 0.1146, 0.2475, 0.0288], ["O", "4c", 0, 0.9573, 0.25], ["O", "8d", 0.1508, 0.3903, 0.3955]], "relaxed_in": "r²SCAN", "starting_structure": "a calculated one from the Materials Project"}, "ground_state": {"method": "r²SCAN", "program": "dft", "energy_above_hull_meV_per_atom": 39, "magnetic_order": "none"}, "notes_on_the_results": {"notes": ["No barrier is given for In by vacancies in all three directions, since DFT didn't settle the saddle in 10 steps from the learned potential's structure. The search ran in the learned potential PET-MAD, in a supercell of 80 atoms that repeats every 11.0 Å, with the crystal's lattice held. The vacancy is made by removing In³⁺, against a uniform background charge. A real vacancy may take a lower charge than that. Energies are counted from the vacancy's lowest form, and the potential's values, in the same supercell, are in brackets. Those values and all of the potential's other figures below come from structures that the potential relaxed and DFT didn't. The hops calculated in r²SCAN are one of 3.50 Å along ⟨120⟩, with its saddle at 0.92 eV (0.99); one of 3.54 Å along ⟨102⟩, at 1.06 eV (1.12); one of 3.62 Å in the ac plane, at 1.35 eV (1.36). DFT's steps broke off before they had settled the saddle at 1.35 eV, so that energy is only the last step's, and is no result. The potential's own energies, on structures that it relaxed and DFT didn't, give 1.36 eV in this supercell. Taken as they stand, DFT's give a path in all three directions at 1.35 eV. That figure comes from a run that broke down, so it is no result. In the supercell the potential has 0.99 eV for the saddle that limits its own easiest path, and on the same structures, with no atom moved, a second potential, PET-OMat, has 0.92 eV.", "The remaining notes are on the crystal's structure and ground state.", "The crystal lies 39 meV per atom above another structure of this formula, a measured one (COD 2310009) in space group Ia-3."]}, "run_times": {"this_calculation": ["The learned potential PET-MAD, relaxations and nudged elastic bands for a vacancy's hops, then single points of the smaller cell in PET-OMat (79 atoms, at least 6 paths, minima and saddles relaxed again with 319 atoms): 4.0 min on 16 vCPUs (Intel Xeon).", "The learned potential PET-MAD, finite-difference Hessian to precondition DFT's steps, 4 runs (79 atoms): 63 to 98 s each on 4 vCPUs (AMD EPYC), summing to 4.9 min.", "r²SCAN single point, 22 runs (79 atoms, 1 k-point, charged cell): 17 to 24 s each on 4 vCPUs (AMD EPYC), summing to 7.4 min.", "Together these used 1.9 vCPU-hours."]}}